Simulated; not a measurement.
{"formula": "NiMnTi2O6", "space_group": "R3", "property": "electronic permittivity and Born charges", "method": {"name": "HSE06 perturbation theory, with the ions held, on the structure from r²SCAN+U (U = 2.4 eV on Ni, 1.7 eV on Mn and 1.4 eV on Ti), in its magnetic order", "program": "dft", "known_error": "In our tests of HSE06 on 15 magnetic insulators, beside four in which it gave no value or didn't finish, the electronic permittivity was typically 6% from the measured one, and no crystal's mean error was much over 10%, except in two compounds of Eu, whose values were 20 and 51% too high."}, "notes": ["The indices and the reflectance, at normal incidence, hold well below the gap and above the vibrations, and the polarisability is by Clausius and Mossotti's relation. A single permittivity is a mean over directions, and the single index and the reflectance follow from the mean electronic permittivity. The principal indices are listed lowest first, and the birefringence is their spread.", "Tensors have x along a and y in the plane of a and b, and a Born tensor is that of the atom at its site's listed position, with a row for each direction of the field. An element's sites are numbered in the structure's order.", "The structure's stability wasn't tested in HSE06.", "The remaining notes are on the crystal's structure and ground state.", "In our tests on oxides, the gap in r²SCAN with a U missed measured ones by 0.5 eV on average, and was about as often too wide as too narrow.", "r²SCAN+U can choose the wrong magnetic order, or give one to a crystal that really has none."], "values": {"electronic_permittivity": 5.13, "refractive_index": 2.27, "principal_refractive_indices": [2.157, 2.318, 2.318], "birefringence": 0.162, "reflectance_below_the_gap": 0.15, "electronic_polarisability_Å3_per_formula_unit": 14.5, "electronic_permittivity_tensor": [[5.38, 0, 0], [0, 5.38, 0], [0, 0, 4.65]], "born_charges_e": [{"site": "Ni", "mean": 2.34, "tensor": [[2.19, 0.06, 0], [-0.06, 2.19, 0], [0, 0, 2.66]]}, {"site": "Mn", "mean": 2.58, "tensor": [[2.55, 0.06, 0], [-0.06, 2.55, 0], [0, 0, 2.65]]}, {"site": "Ti1", "mean": 5.16, "tensor": [[5.85, 0.02, 0], [-0.02, 5.85, 0], [0, 0, 3.78]]}, {"site": "Ti2", "mean": 4.97, "tensor": [[5.65, -0.01, 0], [0.01, 5.65, 0], [0, 0, 3.61]]}, {"site": "O1", "mean": -2.5, "tensor": [[-1.92, -0.31, -0.66], [-0.28, -3.48, -0.32], [-0.64, -0.26, -2.11]]}, {"site": "O2", "mean": -2.52, "tensor": [[-2.91, 0.85, -0.1], [0.9, -2.51, 0.71], [-0.09, 0.69, -2.12]]}]}, "structure": {"cell": {"a": 5.096, "c": 14.015}, "sites": [["Ni", "3a", 0, 0, 0], ["Mn", "3a", 0, 0, 0.2896], ["Ti", "3a", 0, 0, 0.5016], ["Ti", "3a", 0, 0, 0.7933], ["O", "9b", 0.0132, 0.3169, 0.4046], ["O", "9b", 0.0505, 0.6993, 0.562]], "relaxed_in": "r²SCAN+U (U = 2.4 eV on Ni, 1.7 eV on Mn and 1.4 eV on Ti)", "starting_structure": "a calculated one from the Alexandria database"}, "ground_state": {"method": "r²SCAN+U", "program": "dft", "energy_above_hull_meV_per_atom": 4, "magnetic_order": "antiferromagnetic"}, "run_times": {"this_property": ["HSE06 single point (20 atoms, 25 k-points, spin-polarised): 31 s on 16 vCPUs (Intel Xeon).", "HSE06 DFPT permittivity and Born charges with their ground state (20 atoms, 25 k-points, further k-points of its own for the field's response, spin-polarised): 3.3 min on 32 vCPUs (Intel Xeon).", "Together these used 1.9 vCPU-hours."]}}